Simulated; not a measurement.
{"formula": "ScNi2Ge2", "space_group": "P4/nmm", "property": "plasma frequency and Fermi velocity", "method": {"name": "r²SCAN", "program": "The DFT code and BoltzTraP2 26.3.1", "known_error": "In our tests on 28 metals, its plasma frequencies missed the measured ones by 13% in the median and were mostly too high, most of all in the magnets Fe and FeSn, at 1.7 and 2.6 times the measured."}, "notes": ["BoltzTraP2 interpolated the bands from 845 irreducible k-points. The sums over the Fermi surface are at 300 K, without spin–orbit coupling. The plasma frequency is Drude's, unscreened. All electrons are taken to have one mean free path λ, which isn't calculated. Correlations that make electrons heavier are left out."], "caution": "The crystal's structure or ground state is in some doubt; see the notes after the results.", "values": {"plasma_frequency_eV": 4.83, "rms_fermi_velocity_1e5_m_per_s": 4.82, "resistivity_times_mean_free_path_1e-16_ohm_m2": 10.7, "lowest_plasma_frequency_eV": 4.51, "highest_plasma_frequency_eV": 4.98, "resistivity_times_mean_free_path_along_best_axis_1e-16_ohm_m2": 9.83, "resistivity_times_mean_free_path_along_worst_axis_1e-16_ohm_m2": 13.1}, "structure": {"origin_choice": 2, "cell": {"a": 3.896, "c": 9.721}, "sites": [["Sc", "2c", 0.25, 0.25, 0.2453], ["Ni", "2a", 0.75, 0.25, 0], ["Ni", "2c", 0.25, 0.25, 0.6325], ["Ge", "2b", 0.75, 0.25, 0.5], ["Ge", "2c", 0.25, 0.25, 0.8656]], "relaxed_in": "r²SCAN", "starting_structure": "a calculated one from the Alexandria database"}, "ground_state": {"method": "r²SCAN", "program": "dft", "energy_above_hull_meV_per_atom": 39, "magnetic_order": "none", "kind_of_order_is_decided_in_this_method": false}, "notes_on_the_results": {"notes": ["The plasma frequency is 4.98 eV in the ab plane and 4.51 along c, with a root mean square of 4.83. On their own k-mesh, these sums have 0.57 states per eV and atom at the Fermi level.", "The resistivity times λ is 9.83 × 10⁻¹⁶ Ω m² in the ab plane and 13.1 along c, with a harmonic mean of 10.7.", "The remaining notes are on the crystal's structure and ground state.", "The magnetic order is undecided, since the lowest states are too close to rank with confidence."]}, "run_times": {"this_property": ["r²SCAN single point with band energies (10 atoms, 294 k-points, bands at 60 k-points): 17 s on 4 vCPUs (AMD EPYC).", "r²SCAN single point with band energies, 6 runs (10 atoms, 294 k-points): from 8 s (bands at 147 k-points) to 22 s (bands at 320 k-points) on 16 vCPUs, summing to 79 s.", "BoltzTraP2, band interpolation and Boltzmann transport, 4 runs (10 atoms, 7 bands): from 5 s (60 irreducible k-points) to 9 s (845 irreducible k-points) on 4 vCPUs (AMD EPYC), summing to 26 s.", "Together these used 24 vCPU-minutes."]}}